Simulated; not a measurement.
{"formula": "C8H14AgNO5S", "space_group": "P-1", "property": "relaxed structure and formation energy", "method": {"name": "r²SCAN+rVV10", "program": "dft", "known_error": "On molecular and organic crystals with hydrogen in our tests, none with a Hubbard U, it put 14 formation energies 0.1 eV per atom below their measured enthalpies, and made volumes 5% too small, on average. Its competing phases and elements may have used any of our builds. Put on one zero, their energies agreed within 0.13 meV per atom in nine of ten, but about one magnetic run in fifty ended in another state."}, "notes": ["The hull is built from a list of measured and predicted phases of these elements, in the same method. Most of those were relaxed by a learned potential and then loosely by DFT, which in a few left the potential's cell as it was.", "In our tests the cohesive energies of 22 transition metals missed by 0.4 eV per atom on average, and a compound carries its elements' errors in proportion.", "The formation energy leaves out zero-point energy, which matters with so much hydrogen, and in our tests those of compounds rich in N–H bonds lay 0.06 to 0.19 eV per atom below their measured enthalpies.", "The cohesive energy is relative to free atoms, and not to free molecules.", "An organic compound can lie far above the hull and still keep, since its bonds change only over high barriers.", "The groups are judged by their atoms' distances, and leave out bonds to metals.", "A label such as C1 counts that element's sites, in the structure's order.", "The formation energy is relative to fcc Ag, graphite, O₂ molecules, N₂ molecules, H₂ molecules and orthorhombic S₈.", "Our list of phases has no other structure of this formula, so none was compared.", "r²SCAN+rVV10 puts Cu's and Ag's filled d levels too high, so such a compound's gap is typically 0.6 to 1.1 eV too narrow, and can close."], "caution": "Some of these results are doubtful; see the notes after them.", "structure": {"cell": {"a": 6.277, "b": 7.486, "c": 11.853, "alpha": 75.02, "beta": 90.34, "gamma": 88.11}, "sites": [["Ag", "2i", 0.0982, 0.0057, 0.1185], ["C", "2i", 0.0499, 0.2793, 0.2766], ["C", "2i", 0.0982, 0.7135, 0.5], ["C", "2i", 0.1092, 0.2171, 0.4869], ["C", "2i", 0.1539, 0.6475, 0.7102], ["C", "2i", 0.179, 0.7112, 0.382], ["C", "2i", 0.1786, 0.2145, 0.3763], ["C", "2i", 0.2254, 0.6466, 0.5991], ["C", "2i", 0.2529, 0.1468, 0.5912], ["O", "2i", 0.1936, 0.4664, 0.9276], ["O", "2i", 0.1532, 0.7322, 0.0876], ["O", "2i", 0.2906, 0.0663, 0.9105], ["O", "2i", 0.425, 0.725, 0.8552], ["O", "2i", 0.4835, 0.4373, 0.7976], ["N", "2i", 0.1278, 0.2655, 0.1676], ["H", "2i", 0.0721, 0.6397, 0.3366], ["H", "2i", 0.0556, 0.3597, 0.0995], ["H", "2i", 0.0283, 0.656, 0.0942], ["H", "2i", 0.1906, 0.8528, 0.3259], ["H", "2i", 0.1841, 0.0301, 0.6542], ["H", "2i", 0.2769, 0.2535, 0.6377], ["H", "2i", 0.2897, 0.2795, 0.1618], ["H", "2i", 0.3625, 0.9564, 0.8978], ["H", "2i", 0.2756, 0.6553, 0.1251], ["H", "2i", 0.3363, 0.6438, 0.3869], ["H", "2i", 0.3381, 0.1609, 0.3656], ["H", "2i", 0.3844, 0.5903, 0.5911], ["H", "2i", 0.4085, 0.1015, 0.5662], ["H", "2i", 0.37, 0.1731, 0.8713], ["S", "2i", 0.3272, 0.5633, 0.8315]], "relaxed_in": "r²SCAN+rVV10", "before_relaxation": {"source": "a measured one from the Crystallography Open Database", "space_group": "P-1", "cell": {"a": 6.555, "b": 7.626, "c": 12.129, "alpha": 78.89, "beta": 85.75, "gamma": 87.75}, "sites": [["Ag", "2i", 0.1611, 0.0125, 0.1099], ["C", "2i", 0.0686, 0.282, 0.269], ["C", "2i", 0.0843, 0.7179, 0.5075], ["C", "2i", 0.1146, 0.2184, 0.4707], ["C", "2i", 0.129, 0.6518, 0.7095], ["C", "2i", 0.171, 0.7165, 0.3897], ["C", "2i", 0.187, 0.2187, 0.3601], ["C", "2i", 0.2019, 0.6533, 0.5981], ["C", "2i", 0.2521, 0.1515, 0.5654], ["O", "2i", 0.1674, 0.4773, 0.9125], ["O", "2i", 0.2183, 0.7409, 0.0923], ["O", "2i", 0.2588, 0.0747, 0.8745], ["O", "2i", 0.3951, 0.7202, 0.8429], ["O", "2i", 0.4374, 0.4449, 0.7715], ["N", "2i", 0.1535, 0.2736, 0.1575], ["H", "2i", 0.0863, 0.6468, 0.3543], ["H", "2i", 0.093, 0.341, 0.104], ["H", "2i", 0.095, 0.664, 0.104], ["H", "2i", 0.1751, 0.8367, 0.3475], ["H", "2i", 0.1896, 0.0529, 0.6163], ["H", "2i", 0.2721, 0.2461, 0.6052], ["H", "2i", 0.273, 0.295, 0.152], ["H", "2i", 0.29, 0.989, 0.829], ["H", "2i", 0.306, 0.671, 0.143], ["H", "2i", 0.307, 0.6651, 0.3917], ["H", "2i", 0.319, 0.1752, 0.3462], ["H", "2i", 0.3337, 0.6096, 0.5841], ["H", "2i", 0.3818, 0.1131, 0.535], ["H", "2i", 0.394, 0.08, 0.879], ["S", "2i", 0.295, 0.5661, 0.8173]]}}, "values": {"formation_energy_eV_per_atom": -0.451, "energy_above_hull_meV_per_atom": 157, "cohesive_energy_eV_per_atom": 4.44, "band_gap_eV": 3.38, "gap_is_direct": false, "least_direct_gap_eV": 3.42, "density_g_per_cm3": 2.13, "volume_Å3_per_atom": 8.96, "magnetic_order": "none", "covalent_groups_of_non_metals_per_formula_unit": {"C8H10NO3S": 1, "H2O": 2}, "dimensions_of_bonding": 0, "is_polar": false, "nearest_neighbours_Å": {"O–H": 0.97, "N–H": 1.02, "C–H": 1.09, "C–C": 1.39, "O–S": 1.46, "Ag–N": 2.18}, "neighbours": {"Ag": "1 N at 2.18 Å, 3 O (1 at 2.19, 1 at 2.56 and 1 at 2.69 Å) and 1 Ag at 3.08 Å [AgNO₃, with angles of 74 to 165°; 1 more O at 3.10 Å]", "C1": "2 C at 1.40 Å and 1 N at 1.41 Å", "C2 and C3": "3 C at 1.39 to 1.50 Å", "C4": "2 C at 1.40 Å (120° apart) and 1 S at 1.77 Å", "C5 and C8": "3 H at 1.09 to 1.10 Å and 1 C at 1.49 to 1.50 Å", "C6 and C7": "1 H at 1.09 Å and 2 C at 1.39 to 1.40 Å (C–C–C 122°)", "O1, O4 and O5": "1 S at 1.46 to 1.47 Å", "O2": "2 H at 0.98 Å (109° apart) and 1 Ag at 2.19 Å", "O3": "2 H at 0.97 Å (108° apart) and 2 Ag at 2.56 and 2.69 Å (Ag–O–Ag 72°)", "N": "2 H at 1.02 and 1.03 Å (109° apart), 1 C at 1.41 Å and 1 Ag at 2.18 Å (C–N–Ag 119°)", "H1, H4, H5, H6, H10, H11, H12 and H13": "1 C at 1.09 to 1.10 Å", "H2 and H7": "1 N at 1.02 to 1.03 Å, facing 1 O at 1.80 to 1.97 Å (N–H···O 138 to 172°)", "H3": "1 O at 0.98 Å, facing 1 O at 1.75 Å (O–H···O 167°)", "H8 and H9": "1 O at 0.97 to 0.98 Å, facing 1 O at 1.79 to 1.95 Å (O–H···O 163 to 167°)", "H14": "1 O at 0.97 Å, facing 1 O at 2.09 Å (O–H···O 167°)", "S": "3 O (1 at 1.46 and 2 at 1.47 Å) and 1 C at 1.77 Å"}, "lowest_mixture_of_other_formulas": [{"formula": "H2O", "space_group": "R-3", "share_of_atoms": 0.5, "formation_energy_eV_per_atom": -1.067, "structure_is_from": "the Materials Project"}, {"formula": "C", "share_of_atoms": 0.267}, {"formula": "(NH4)2S", "space_group": "Fm-3m", "share_of_atoms": 0.183, "formation_energy_eV_per_atom": -0.377, "structure_is_from": "OQMD"}, {"formula": "Ag2S", "space_group": "P2_1/c", "share_of_atoms": 0.05, "formation_energy_eV_per_atom": -0.107, "structure_is_from": "the Materials Project"}], "energy_above_that_mixture_meV_per_atom": 157}, "measured": ["The calculation began from the structure of COD 2215933 (Li et al., Acta Crystallographica E, 2007, doi:10.1107/S1600536807047897)."], "notes_on_the_results": {"notes": ["DFT reaches this structure both by itself and after a learned potential has taken the relaxation's first steps. No distortion of lower symmetry was looked for, except any that an order of spins or orbitals brings, so the crystal may be unstable against one.", "The crystal's relaxation moved far from the starting structure.", "Its volume ends 9% smaller than in the measured structure from which it began. The calculation leaves out thermal and zero-point expansion.", "Through its 3 O and 1 N, Ag shares an edge with 1 Ag. Through its 3 O, S shares no corner. That count leaves out C.", "The strongest bonds, judged by their lengths, form separate Ag₂C₁₆O₁₀N₂H₂₈S₂ groups, and the shortest contact between those is O–H at 1.75 Å. Between atoms other than H it is O–O at 2.71 Å.", "No moments survive from a start with parallel spins.", "The band gap is indirect, from the zone-boundary point k = (0.5, 0.5, 0.5) to Γ. The least direct gap lies at the zone-boundary point k = (0.5, 0.5, 0.5). Here k is in the reciprocal axes of the conventional cell."]}, "run_times": {"relaxation_and_ground_state": ["The learned potential PET-MAD, first guess at the structure, which DFT may not use (60 atoms): 59 s on 4 vCPUs (AMD EPYC).", "r²SCAN+rVV10 single point, 2 runs (60 atoms, 18 k-points, spin-polarised): 9 to 19 s each on 16 vCPUs.", "r²SCAN+rVV10 relaxation, 4 runs (60 atoms): from 6 s (12 k-points, 2 steps) to 94 s (18 k-points, 15 steps) on 16 vCPUs, summing to 2.4 min.", "r²SCAN+rVV10 single point with band energies, 3 runs (60 atoms, 18 k-points): from 12 s (bands at 15 k-points) to 66 s (bands at 104 k-points) on 16 vCPUs, summing to 1.7 min.", "Together these used 77 vCPU-minutes."]}}